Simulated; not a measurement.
{"formula": "Eu2OCl3", "space_group": "C2/m", "property": "plasma frequency and Fermi velocity", "method": {"name": "r²SCAN", "program": "The DFT code and BoltzTraP2 26.3.1", "known_error": "In our tests on 28 metals, its plasma frequencies missed the measured ones by 13% in the median and were mostly too high, most of all in the magnets Fe and FeSn, at 1.7 and 2.6 times the measured."}, "notes": ["BoltzTraP2 interpolated the bands from 557 irreducible k-points. The sums over the Fermi surface are at 300 K, without spin–orbit coupling. The plasma frequency is Drude's, unscreened. All electrons are taken to have one mean free path λ, which isn't calculated. Correlations that make electrons heavier are left out.", "r²SCAN puts europium's filled 4f states too high, so the real crystal may be a semiconductor, with no Fermi surface.", "These are the figures of the magnetic order that is given, and can change much with that order.", "The remaining notes are on the crystal's structure and ground state.", "r²SCAN can make the volume of a compound of divalent Eu 5% too small. It also binds trivalent Eu too weakly, by about 0.6 eV for each Eu atom beyond its usual error, in our test against measurement.", "r²SCAN can choose the wrong magnetic order in a metal."], "caution": "Some of these results are doubtful; see the notes after them.", "values": {"plasma_frequency_eV": 0.24, "rms_fermi_velocity_1e5_m_per_s": 0.16, "resistivity_times_mean_free_path_1e-16_ohm_m2": 162, "lowest_plasma_frequency_eV": 0.11, "highest_plasma_frequency_eV": 0.37, "resistivity_times_mean_free_path_along_best_axis_1e-16_ohm_m2": 77.6, "resistivity_times_mean_free_path_along_worst_axis_1e-16_ohm_m2": 405, "spin_polarisation_of_current_percent": 100}, "structure": {"cell": {"a": 15.719, "b": 4.049, "c": 10.457, "beta": 117.37}, "sites": [["Eu", "4i", 0.0936, 0, 0.446], ["Eu", "4i", 0.3633, 0, 0.2008], ["O", "4i", 0.0719, 0, 0.6511], ["Cl", "4i", 0.161, 0, 0.0083], ["Cl", "4i", 0.2739, 0, 0.3849], ["Cl", "4i", 0.4466, 0, 0.7592]], "relaxed_in": "r²SCAN", "starting_structure": "a guess, made by putting other elements into another crystal's structure, and relaxing or resizing it with learned potentials"}, "ground_state": {"method": "r²SCAN", "program": "dft", "energy_above_hull_meV_per_atom": 12, "magnetic_order": "ferromagnetic", "kind_of_order_is_decided_in_this_method": false}, "notes_on_the_results": {"notes": ["The plasma frequency is 0.37 eV along b, 0.16 at 2° from a and 0.11 at 2° from the normal to the ab plane, with a root mean square of 0.24.", "The resistivity times λ is 77.6 × 10⁻¹⁶ Ω m² along b, 312 at 4° from a and 405 at 4° from the normal to the ab plane, with a harmonic mean of 162.", "The mean plasma frequency is 0.24 eV for the majority spin and 0.00 eV for the minority spin, which add in squares. In these sums the two spins have 2.08 and 0.00 states per eV and atom. With one relaxation time, the current's spin polarisation is 100%, in favour of the majority spin.", "A plasma frequency under 0.2 eV may be mostly the k-mesh's noise.", "The remaining notes are on the crystal's structure and ground state.", "Its Eu has a moment of about 6 μB, which marks it as trivalent, or nearly so. The real trivalent ion has no moment in its ground state, since its orbital moment, which is left out here, cancels its spin. r²SCAN also puts its one empty majority-spin 4f level at or just above the Fermi level, which closes any real gap or makes it far too narrow.", "The magnetic order is undecided, since the lowest states are too close to rank with confidence.", "r²SCAN puts europium's filled 4f states too high, which often closes a gap, and then makes its magnetic order unreliable. In that functional the crystal's electrons nearly fill whole bands, so the real one may well be a semiconductor."]}, "run_times": {"this_property": ["r²SCAN single point with band energies, 6 runs (12 atoms, 300 k-points, spin-polarised): from 33 s (bands at 320 k-points) to 87 s (bands at 278 k-points) on 16 vCPUs, summing to 6.2 min.", "BoltzTraP2, band interpolation and Boltzmann transport, 3 runs (12 atoms, 11 bands): from 4 s (85 irreducible k-points) to 5 s (205 irreducible k-points) on 4 vCPUs, summing to 13 s.", "Together these used 1.7 vCPU-hours."]}}